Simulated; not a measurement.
{"formula": "SiC", "space_group": "F-43m", "property": "relaxed structure and ground state", "method": {"name": "PBE", "program": "dft", "in_general": "The crystal is relaxed with density functional theory in a plane-wave PAW code, using PBE, a GGA functional, with spin. DFT starts from a learned potential's guess (PET-MAD or PET-OMat) where that lies near the starting structure, and from the starting structure too where the guess goes far. A few collinear magnetic orders are tried wherever a moment survives, and the relaxation keeps the starting symmetry unless such an order lowers it. All this is at 0 K, for perfectly ordered crystals, without zero-point energy, spin–orbit coupling, a Hubbard U or long-range dispersion forces."}, "values": {"volume_Å3_per_atom": 10.5, "density_g_per_cm3": 3.17, "formation_energy_eV_per_atom": -0.203, "band_gap_eV": 1.37, "least_direct_gap_eV": 4.53, "magnetic_order": "none"}, "structure": {"cell": {"a": 4.38}, "sites": [["Si", "4a", 0, 0, 0], ["C", "4c", 0.25, 0.25, 0.25]], "relaxed_in": "PBE", "starting_structure": "a measured one from the Crystallography Open Database", "before_relaxation": {"space_group": "F-43m", "cell": {"a": 4.358}, "sites": [["Si", "4a", 0, 0, 0], ["C", "4c", 0.25, 0.25, 0.25]]}}, "measured": ["Measured at an unlisted temperature: a = 4.358 Å (Burdick and Owen, Journal of the American Chemical Society, 1918; COD 1011031). Cells that old were often given in kX units, and so may be 0.2% too short. The relaxed volume is 1.5% larger."], "notes_on_the_results": {"notes": ["Relaxed SiC: space group F-43m, 2 atoms in the primitive cell, 10.50 Å³ per atom, 3.17 g/cm³", "Neighbours: Si has 4 C at 1.90 Å [SiC₄ tetrahedron]. C has 4 Si at 1.90 Å. The shortest Si–Si distance is 3.10 Å.", "Formation energy: −0.203 eV per atom, from Si (space group Fd-3m) and graphite (space group P6_3/mmc).", "Magnetism: no moments survive from a start with parallel spins.", "Band gap (PBE): 1.37 eV, indirect, from Γ to X. The least direct gap is 4.53 eV, at X."]}, "run_times": {"this_calculation": ["PBE single point, 2 runs (2 atoms): 1 s (432 k-points, spin-polarised) and 1 s (12×12×12 k-mesh) on 4 vCPUs (Intel Xeon).", "PBE relaxation (2 atoms, 432 k-points, 5 steps): 2 s on 4 vCPUs (Intel Xeon).", "PBE single point with band energies, 4 runs (2 atoms, 432 k-points): from 1 s (bands at 96 k-points) to 1 s (bands at 4 k-points) on 4 vCPUs, summing to 4 s.", "Together these used 32 vCPU-seconds."]}}